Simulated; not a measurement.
{"formula": "Y2Ni2In3", "space_group": "C2/m", "property": "relaxed structure and formation energy", "method": {"name": "r²SCAN", "program": "dft", "known_error": "On alloys and other crystals with few anions or none in our tests, it missed measured formation enthalpies by 0.05 eV per atom and volumes by 1.5% on average. Its competing phases and elements may have used any of our builds. Put on one zero, their energies agreed within 0.13 meV per atom in nine of ten, but about one magnetic run in fifty ended in another state."}, "notes": ["A learned potential took the relaxation's first steps, and DFT finished it. No distortion of lower symmetry was looked for, except any that an order of spins or orbitals brings, so the crystal may be unstable against one.", "The hull is built from a list of measured and predicted phases of these elements, in the same method. Most of those were relaxed by a learned potential and then loosely by DFT, which in a few left the potential's cell as it was.", "In our tests the cohesive energies of 22 transition metals missed by 0.4 eV per atom on average, and a compound carries its elements' errors in proportion.", "The states at the Fermi level are averaged over about 0.1 eV.", "A label such as In1 counts that element's sites, in the structure's order.", "The formation energy is relative to hcp Y (ferromagnetic in r²SCAN, unlike the real metal; the moments lower that metal by about 40 meV per Y atom), ferromagnetic fcc Ni and tetragonal In.", "Our list of phases has no other structure of this formula, so none was compared."], "values": {"formation_energy_eV_per_atom": -0.483, "energy_above_hull_meV_per_atom": 64, "cohesive_energy_eV_per_atom": 4.02, "band_gap_eV": 0.0, "states_at_fermi_level_per_eV_per_atom": 0.8, "unenhanced_sommerfeld_coefficient_mJ_per_K2_per_mol_of_atoms": 1.88, "density_g_per_cm3": 7.38, "volume_Å3_per_atom": 20.57, "magnetic_order": "none", "dimensions_of_bonding": 3, "is_polar": false, "nearest_neighbours_Å": {"Ni–In": 2.64, "Y–Ni": 2.97}, "neighbours": {"Y": "4 Ni (1 at 2.97, 1 at 2.99 and 2 at 3.03 Å), 8 In (2 at 3.24, 3 at 3.30 and 3 at 3.40 Å) and 2 Y at 3.57 Å", "Ni": "5 In (1 at 2.64, 2 at 2.65 and 2 at 2.80 Å) and 4 Y (1 at 2.97, 1 at 2.99 and 2 at 3.03 Å)", "In1": "4 Ni at 2.65 Å, 2 In at 2.96 Å and 6 Y at 3.30 Å", "In2": "3 Ni (1 at 2.64 and 2 at 2.80 Å), 4 In (1 at 2.96, 2 at 3.07 and 1 at 3.09 Å) and 5 Y (2 at 3.24 and 3 at 3.40 Å) [distorted cuboctahedron]"}, "shortest_distances_of_other_pairs_Å": {"Ni–Ni": 3.17}, "lowest_mixture_of_other_formulas": [{"formula": "Y3Ni2In4", "space_group": "P-6", "share_of_atoms": 0.429, "formation_energy_eV_per_atom": -0.593, "structure_is_by_analogy": true}, {"formula": "YNiIn2", "space_group": "Cmcm", "share_of_atoms": 0.381, "formation_energy_eV_per_atom": -0.535, "structure_is_from": "the Materials Project"}, {"formula": "YNi2In", "space_group": "Pmma", "share_of_atoms": 0.191, "formation_energy_eV_per_atom": -0.466, "structure_is_by_analogy": true}], "energy_above_that_mixture_meV_per_atom": 64}, "structure": {"cell": {"a": 10.252, "b": 4.245, "c": 7.266, "beta": 114.4}, "sites": [["Y", "4i", 0.3536, 0, 0.2065], ["Ni", "4i", 0.3579, 0, 0.7976], ["In", "2a", 0, 0, 0], ["In", "4i", 0.1319, 0, 0.448]], "relaxed_in": "r²SCAN", "before_relaxation": {"source": "a calculated one from the Alexandria database", "space_group": "C2/m", "cell": {"a": 10.331, "b": 4.24, "c": 7.378, "beta": 114.22}, "sites": [["Y", "4i", 0.3526, 0, 0.2046], ["Ni", "4i", 0.3539, 0, 0.7977], ["In", "2a", 0, 0, 0], ["In", "4i", 0.1303, 0, 0.447]]}}, "notes_on_the_results": {"notes": ["No lower state came from starting with parallel or opposed spins. The first, coarse run had moments, which died in the relaxation."]}, "run_times": {"relaxation_and_ground_state": ["The learned potential PET-OMat, first guess at the structure, which DFT may not use (7 atoms): 10 s on 4 vCPUs (Intel Xeon).", "r²SCAN single point, 7 runs (7 atoms): from 9 s (72 k-points, spin-polarised) to 25 s (240 k-points, spin-polarised, light settings) on 4 vCPUs (AMD EPYC), summing to 1.8 min.", "r²SCAN single point, 5 runs: from 9 s (7 atoms, 672 k-points) to 20 s (14 atoms, 120 k-points, spin-polarised, light settings) on 16 vCPUs (AMD EPYC), summing to 83 s.", "r²SCAN relaxation, 2 runs (7 atoms, 288 k-points, spin-polarised, 6 steps): 28 to 32 s each on 16 vCPUs (AMD EPYC).", "r²SCAN single point with band energies (7 atoms, 360 k-points, bands at 424 k-points): 12 s on 16 vCPUs (AMD EPYC).", "Together these used 49 vCPU-minutes."]}}